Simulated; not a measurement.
{"material": "Si₀.₇₅Ge₀.₂₅/Si₀.₄₆₈₇₅Ge₀.₅₃₁₂₅ on Si₀.₇₅Ge₀.₂₅(001)", "family": "junctions of silicon, germanium and tin", "design": {"substrate": "Si0.75Ge0.25", "face": "001", "first": "Si0.75Ge0.25", "second": "Si0.46875Ge0.53125"}, "junction": "Si₀.₇₅Ge₀.₂₅/Si₀.₄₆₈₇₅Ge₀.₅₃₁₂₅ on Si₀.₇₅Ge₀.₂₅(001)", "substrate": "Si0.75Ge0.25", "face": "001", "method": "VASP. Each layer is strained to the substrate's lattice and relaxed in r²SCAN+rVV10. Its band edges are HSE06's, plus the shift that spin–orbit coupling gives the valence edge in r²SCAN. A superlattice of the two, relaxed in r²SCAN, lines them up. An alloy's conduction edge is the centre of its lowest unfolded valley. Its valence edge comes from the centre of its cell's three top levels, split again by the standard three-band formula, with its parents' calculated splitting under this strain and the cell's own strength of spin–orbit coupling.", "check_against_measurements": {"summary": "Against 19 measured junctions on (001), the barrier for holes missed by 0.10 eV on average, which passed narrowly. Most were measured by only one laboratory each, 17 have pure silicon as one side, and only three differ in tin, by up to 10%. The four barriers for electrons all join silicon to alloys with at most 35% germanium, so those in germanium-rich or tin alloys are unchecked, as are junctions of germanium with its tin alloys, the (110) face and the gaps.", "properties": {"barrier for holes": {"bar": "met", "least_change_taken_as_resolved": "0.2 eV"}, "barrier for electrons": {"bar": "missed, with only four measured junctions against the six needed, though those were 0.05 eV off on average", "least_change_taken_as_resolved": "0.2 eV"}}}, "limits": "The atoms are at rest and the interfaces abrupt. Each layer is taken as coherent and uniform, whether or not it could be grown so. This method's gaps are mostly too small, by up to about 0.3 eV in cubic III–V compounds, 0.5 in cubic II–VI ones and 0.9 in ZnO, so it can close a narrow gap that is really open. Against the centre of the top levels in cells of 256 atoms, in r²SCAN without spin–orbit coupling, an alloy's valence edge was mostly within 0.04 eV, but up to 0.12 too low in alloys of very unlike anions, whose highest, partly localised level lay up to 0.18 above it. The small cell also mixes the valleys, so the conduction edge can lie 0.3 eV above the cell's lowest level, and is then uncertain by about 0.1.", "definition": "A barrier is the step in energy that a carrier meets in passing from the first layer into the second, as the mean of the superlattice's two interfaces. For electrons it is the second layer's conduction edge less the first's, and for holes the first layer's valence edge less the second's.", "barriers_eV": {"HSE06": {"electrons": 0.144, "holes": -0.263}, "HSE06 with spin–orbit coupling": {"electrons": 0.144, "holes": -0.285}}, "alignment_as_calculated": "of type II, with electrons in the first layer and holes in the second, whose edges lie 0.73 eV apart, though its smaller barrier is near enough to zero for the method's error to change the type", "first_layer": {"material": "Si0.75Ge0.25", "cell": "one special quasirandom structure of 32 atoms", "unstrained_a_by_Vegards_law_A": 5.486, "mean_strain_in_plane_percent": 0.0, "strain_along_growth_axis_percent": -0.18, "mean_tensile_stress_in_plane_GPa": 0.2, "mean_bond_lengths_A": {"Ge–Ge": 2.429, "Si–Ge": 2.39, "Si–Si": 2.358}, "band_gap_eV": {"HSE06": 1.059, "HSE06 with spin–orbit coupling": 1.02}, "HSE06_valleys_above_conduction_edge_eV": {"Δ": [0.03, 0.04, 0.0], "X": [0.12, 0.16, 0.09], "L": [0.78, 0.79, 0.78, 0.79], "Γ": [2.09]}, "splitting_of_top_two_valence_bands_from_its_parents_under_this_strain_eV": 0.0, "small_cells_own_highest_level_above_the_valence_edge_eV": 0.005, "structure_before_relaxing": {"cell_A": [[7.758, 0.0, 0.0], [0.0, 7.758, 0.0], [0.0, 0.0, 10.972]], "symbols": ["Si", "Si", "Si", "Ge", "Ge", "Si", "Si", "Si", "Si", "Si", "Si", "Si", "Ge", "Si", "Ge", "Si", "Si", "Si", "Si", "Si", "Ge", "Si", "Si", "Si", "Si", "Ge", "Ge", "Si", "Si", "Ge", "Si", "Si"], "positions_A": [[0.0, 0.0, 0.686], [1.94, 0.0, 2.057], [1.94, 1.94, 3.429], [0.0, 1.94, 4.8], [0.0, 0.0, 6.172], [1.94, 0.0, 7.543], [1.94, 1.94, 8.915], [0.0, 1.94, 10.286], [0.0, 3.879, 0.686], [1.94, 3.879, 2.057], [1.94, 5.819, 3.429], [0.0, 5.819, 4.8], [0.0, 3.879, 6.172], [1.94, 3.879, 7.543], [1.94, 5.819, 8.915], [0.0, 5.819, 10.286], [3.879, 0.0, 0.686], [5.819, 0.0, 2.057], [5.819, 1.94, 3.429], [3.879, 1.94, 4.8], [3.879, 0.0, 6.172], [5.819, 0.0, 7.543], [5.819, 1.94, 8.915], [3.879, 1.94, 10.286], [3.879, 3.879, 0.686], [5.819, 3.879, 2.057], [5.819, 5.819, 3.429], [3.879, 5.819, 4.8], [3.879, 3.879, 6.172], [5.819, 3.879, 7.543], [5.819, 5.819, 8.915], [3.879, 5.819, 10.286]]}, "structure_after_relaxing": {"cell_A": [[7.758, 0.0, 0.0], [0.0, 7.758, 0.0], [0.0, 0.0, 10.953]], "symbols": ["Si", "Si", "Si", "Ge", "Ge", "Si", "Si", "Si", "Si", "Si", "Si", "Si", "Ge", "Si", "Ge", "Si", "Si", "Si", "Si", "Si", "Ge", "Si", "Si", "Si", "Si", "Ge", "Ge", "Si", "Si", "Ge", "Si", "Si"], "positions_A": [[0.004, 0.008, 0.691], [1.947, -0.003, 2.044], [1.967, 1.939, 3.381], [0.002, 1.931, 4.744], [0.004, -0.018, 6.189], [1.944, 0.024, 7.559], [1.944, 1.939, 8.907], [0.011, 1.937, 10.267], [0.024, 3.873, 0.664], [1.943, 3.882, 2.037], [1.944, 5.82, 3.403], [0.031, 5.826, 4.774], [0.025, 3.896, 6.16], [1.967, 3.855, 7.538], [1.947, 5.819, 8.914], [-0.016, 5.822, 10.293], [3.875, 0.003, 0.685], [5.811, 0.023, 2.03], [5.79, 1.919, 3.407], [3.874, 1.955, 4.767], [3.875, 0.006, 6.167], [5.814, -0.003, 7.576], [5.816, 1.92, 8.933], [3.87, 1.933, 10.272], [3.856, 3.877, 0.659], [5.816, 3.854, 2.023], [5.815, 5.84, 3.431], [3.848, 5.802, 4.793], [3.855, 3.872, 6.14], [5.789, 3.883, 7.554], [5.812, 5.839, 8.94], [3.896, 5.826, 10.298]]}}, "second_layer": {"material": "Si0.46875Ge0.53125", "cell": "one special quasirandom structure of 32 atoms", "unstrained_a_by_Vegards_law_A": 5.548, "mean_strain_in_plane_percent": -1.12, "strain_along_growth_axis_percent": 0.61, "mean_tensile_stress_in_plane_GPa": -1.6, "mean_bond_lengths_A": {"Ge–Ge": 2.429, "Si–Ge": 2.386, "Si–Si": 2.35}, "band_gap_eV": {"HSE06": 0.94, "HSE06 with spin–orbit coupling": 0.879}, "HSE06_valleys_above_conduction_edge_eV": {"Δ": [0.0, 0.0, 0.13], "X": [0.13, 0.12, 0.24], "L": [0.48, 0.49, 0.49, 0.5], "Γ": [1.57]}, "splitting_of_top_two_valence_bands_from_its_parents_under_this_strain_eV": 0.073, "small_cells_own_highest_level_above_the_valence_edge_eV": 0.003, "structure_before_relaxing": {"cell_A": [[7.758, 0.0, 0.0], [0.0, 7.758, 0.0], [0.0, 0.0, 11.214]], "symbols": ["Ge", "Ge", "Ge", "Ge", "Si", "Si", "Si", "Ge", "Ge", "Si", "Ge", "Ge", "Si", "Ge", "Ge", "Ge", "Ge", "Si", "Si", "Si", "Si", "Ge", "Si", "Si", "Ge", "Ge", "Ge", "Si", "Si", "Si", "Ge", "Si"], "positions_A": [[0.0, 0.0, 0.701], [1.94, 0.0, 2.103], [1.94, 1.94, 3.504], [0.0, 1.94, 4.906], [0.0, 0.0, 6.308], [1.94, 0.0, 7.71], [1.94, 1.94, 9.111], [0.0, 1.94, 10.513], [0.0, 3.879, 0.701], [1.94, 3.879, 2.103], [1.94, 5.819, 3.504], [0.0, 5.819, 4.906], [0.0, 3.879, 6.308], [1.94, 3.879, 7.71], [1.94, 5.819, 9.111], [0.0, 5.819, 10.513], [3.879, 0.0, 0.701], [5.819, 0.0, 2.103], [5.819, 1.94, 3.504], [3.879, 1.94, 4.906], [3.879, 0.0, 6.308], [5.819, 0.0, 7.71], [5.819, 1.94, 9.111], [3.879, 1.94, 10.513], [3.879, 3.879, 0.701], [5.819, 3.879, 2.103], [5.819, 5.819, 3.504], [3.879, 5.819, 4.906], [3.879, 3.879, 6.308], [5.819, 3.879, 7.71], [5.819, 5.819, 9.111], [3.879, 5.819, 10.513]]}, "structure_after_relaxing": {"cell_A": [[7.758, 0.0, 0.0], [0.0, 7.758, 0.0], [0.0, 0.0, 11.164]], "symbols": ["Ge", "Ge", "Ge", "Ge", "Si", "Si", "Si", "Ge", "Ge", "Si", "Ge", "Ge", "Si", "Ge", "Ge", "Ge", "Ge", "Si", "Si", "Si", "Si", "Ge", "Si", "Si", "Ge", "Ge", "Ge", "Si", "Si", "Si", "Ge", "Si"], "positions_A": [[-0.036, 0.014, 0.722], [1.955, 0.003, 2.098], [1.97, 1.97, 3.51], [-0.027, 1.939, 4.904], [0.025, 0.013, 6.312], [1.956, 0.031, 7.649], [1.97, 1.912, 9.048], [-0.0, 1.94, 10.41], [0.026, 3.866, 0.722], [1.957, 3.874, 2.098], [1.971, 5.787, 3.512], [0.0, 5.819, 4.941], [-0.031, 3.866, 6.312], [1.954, 3.849, 7.648], [1.971, 5.849, 9.048], [-0.004, 5.819, 10.463], [3.914, 0.012, 0.662], [5.8, 0.03, 2.12], [5.788, 1.911, 3.511], [3.904, 1.939, 4.904], [3.856, 0.011, 6.259], [5.805, 0.026, 7.654], [5.789, 1.967, 9.048], [3.879, 1.94, 10.412], [3.853, 3.868, 0.662], [5.801, 3.85, 2.121], [5.788, 5.85, 3.512], [3.88, 5.818, 4.937], [3.911, 3.868, 6.258], [5.804, 3.852, 7.654], [5.788, 5.788, 9.048], [3.883, 5.819, 10.461]]}}, "superlattice_before_relaxing": {"cell_A": [[7.758, 0.0, 0.0], [0.0, 7.758, 0.0], [0.0, 0.0, 33.174]], "symbols": ["Si", "Si", "Si", "Ge", "Ge", "Si", "Si", "Si", "Si", "Si", "Si", "Si", "Ge", "Si", "Ge", "Si", "Si", "Si", "Si", "Si", "Ge", "Si", "Si", "Si", "Si", "Ge", "Ge", "Si", "Si", "Ge", "Si", "Si", "Si", "Si", "Si", "Ge", "Si", "Si", "Si", "Si", "Si", "Si", "Si", "Si", "Si", "Ge", "Ge", "Si", "Ge", "Ge", "Ge", "Ge", "Si", "Si", "Si", "Ge", "Ge", "Si", "Ge", "Ge", "Si", "Ge", "Ge", "Ge", "Ge", "Si", "Si", "Si", "Si", "Ge", "Si", "Si", "Ge", "Ge", "Ge", "Si", "Si", "Si", "Ge", "Si", "Ge", "Ge", "Ge", "Ge", "Ge", "Si", "Ge", "Ge", "Ge", "Si", "Si", "Si", "Ge", "Ge", "Ge", "Si"], "positions_A": [[0.004, 0.008, 0.691], [1.947, 7.756, 2.044], [1.967, 1.939, 3.381], [0.002, 1.931, 4.744], [0.004, 7.74, 6.189], [1.944, 0.024, 7.559], [1.944, 1.939, 8.907], [0.011, 1.937, 10.267], [0.024, 3.873, 0.664], [1.943, 3.882, 2.037], [1.944, 5.82, 3.403], [0.031, 5.826, 4.774], [0.025, 3.896, 6.16], [1.967, 3.855, 7.538], [1.947, 5.819, 8.914], [7.742, 5.822, 10.293], [3.875, 0.003, 0.685], [5.811, 0.023, 2.03], [5.79, 1.919, 3.407], [3.874, 1.955, 4.767], [3.875, 0.006, 6.167], [5.814, 7.755, 7.576], [5.816, 1.92, 8.933], [3.87, 1.933, 10.272], [3.856, 3.877, 0.659], [5.816, 3.854, 2.023], [5.815, 5.84, 3.431], [3.848, 5.802, 4.793], [3.855, 3.872, 6.14], [5.789, 3.883, 7.554], [5.812, 5.839, 8.94], [3.896, 5.826, 10.298], [0.004, 0.008, 11.643], [1.947, 7.756, 12.996], [1.967, 1.939, 14.334], [0.002, 1.931, 15.697], [0.024, 3.873, 11.617], [1.943, 3.882, 12.99], [1.944, 5.82, 14.356], [0.031, 5.826, 15.727], [3.875, 0.003, 11.638], [5.811, 0.023, 12.983], [5.79, 1.919, 14.359], [3.874, 1.955, 15.719], [3.856, 3.877, 11.612], [5.816, 3.854, 12.975], [5.815, 5.84, 14.383], [3.848, 5.802, 15.746], [7.722, 0.014, 17.151], [1.955, 0.003, 18.527], [1.97, 1.97, 19.939], [7.732, 1.939, 21.332], [0.025, 0.013, 22.741], [1.956, 0.031, 24.078], [1.97, 1.912, 25.477], [0.0, 1.94, 26.839], [0.026, 3.866, 17.151], [1.957, 3.874, 18.527], [1.971, 5.787, 19.941], [0.0, 5.819, 21.37], [7.727, 3.866, 22.74], [1.954, 3.849, 24.077], [1.971, 5.849, 25.477], [7.754, 5.819, 26.892], [3.914, 0.012, 17.091], [5.8, 0.03, 18.549], [5.788, 1.911, 19.94], [3.904, 1.939, 21.333], [3.856, 0.011, 22.688], [5.805, 0.026, 24.083], [5.789, 1.967, 25.477], [3.879, 1.94, 26.841], [3.853, 3.868, 17.091], [5.801, 3.85, 18.55], [5.788, 5.85, 19.941], [3.88, 5.818, 21.366], [3.911, 3.868, 22.687], [5.804, 3.852, 24.083], [5.788, 5.788, 25.477], [3.883, 5.819, 26.889], [7.722, 0.014, 28.314], [1.955, 0.003, 29.69], [1.97, 1.97, 31.103], [7.732, 1.939, 32.496], [0.026, 3.866, 28.315], [1.957, 3.874, 29.691], [1.971, 5.787, 31.104], [0.0, 5.819, 32.533], [3.914, 0.012, 28.254], [5.8, 0.03, 29.713], [5.788, 1.911, 31.103], [3.904, 1.939, 32.497], [3.853, 3.868, 28.255], [5.801, 3.85, 29.714], [5.788, 5.85, 31.105], [3.88, 5.818, 32.529]]}, "superlattice_after_relaxing": {"cell_A": [[7.758, 0.0, 0.0], [0.0, 7.758, 0.0], [0.0, 0.0, 33.174]], "symbols": ["Si", "Si", "Si", "Ge", "Ge", "Si", "Si", "Si", "Si", "Si", "Si", "Si", "Ge", "Si", "Ge", "Si", "Si", "Si", "Si", "Si", "Ge", "Si", "Si", "Si", "Si", "Ge", "Ge", "Si", "Si", "Ge", "Si", "Si", "Si", "Si", "Si", "Ge", "Si", "Si", "Si", "Si", "Si", "Si", "Si", "Si", "Si", "Ge", "Ge", "Si", "Ge", "Ge", "Ge", "Ge", "Si", "Si", "Si", "Ge", "Ge", "Si", "Ge", "Ge", "Si", "Ge", "Ge", "Ge", "Ge", "Si", "Si", "Si", "Si", "Ge", "Si", "Si", "Ge", "Ge", "Ge", "Si", "Si", "Si", "Ge", "Si", "Ge", "Ge", "Ge", "Ge", "Ge", "Si", "Ge", "Ge", "Ge", "Si", "Si", "Si", "Ge", "Ge", "Ge", "Si"], "positions_A": [[0.005, 0.007, 0.733], [1.958, 7.76, 2.057], [1.973, 1.939, 3.393], [0.002, 1.931, 4.748], [0.004, 7.74, 6.196], [1.944, 0.025, 7.567], [1.944, 1.939, 8.912], [0.012, 1.938, 10.268], [0.019, 3.871, 0.704], [1.953, 3.878, 2.047], [1.948, 5.819, 3.409], [0.034, 5.827, 4.779], [0.026, 3.897, 6.166], [1.968, 3.854, 7.544], [1.948, 5.819, 8.918], [7.743, 5.822, 10.295], [3.874, -0.0, 0.679], [5.8, 0.016, 2.043], [5.784, 1.916, 3.414], [3.875, 1.955, 4.779], [3.875, 0.006, 6.177], [5.814, 7.755, 7.584], [5.815, 1.92, 8.939], [3.869, 1.933, 10.276], [3.86, 3.879, 0.658], [5.807, 3.859, 2.042], [5.81, 5.842, 3.448], [3.845, 5.802, 4.806], [3.854, 3.872, 6.149], [5.789, 3.883, 7.562], [5.812, 5.839, 8.947], [3.896, 5.827, 10.303], [0.004, 0.008, 11.638], [1.942, 7.754, 12.992], [1.961, 1.936, 14.326], [0.005, 1.936, 15.705], [0.026, 3.873, 11.614], [1.941, 3.885, 12.992], [1.935, 5.825, 14.359], [0.023, 5.823, 15.737], [3.875, 0.005, 11.641], [5.817, 0.025, 12.977], [5.797, 1.921, 14.352], [3.873, 1.937, 15.695], [3.853, 3.877, 11.613], [5.818, 3.853, 12.966], [5.824, 5.839, 14.37], [3.857, 5.822, 15.72], [7.737, -0.018, 17.147], [1.951, -0.002, 18.544], [1.968, 1.972, 19.941], [7.73, 1.939, 21.332], [0.024, 0.013, 22.739], [1.956, 0.031, 24.073], [1.969, 1.912, 25.471], [-0.001, 1.941, 26.832], [0.025, 3.898, 17.139], [1.951, 3.878, 18.529], [1.971, 5.784, 19.95], [-0.0, 5.817, 21.373], [7.726, 3.865, 22.74], [1.955, 3.848, 24.073], [1.97, 5.85, 25.472], [7.753, 5.819, 26.885], [3.898, 0.006, 17.102], [5.804, 0.019, 18.54], [5.792, 1.91, 19.929], [3.906, 1.939, 21.327], [3.857, 0.012, 22.685], [5.805, 0.026, 24.08], [5.79, 1.967, 25.47], [3.88, 1.941, 26.833], [3.854, 3.874, 17.097], [5.807, 3.86, 18.55], [5.788, 5.851, 19.947], [3.881, 5.818, 21.369], [3.913, 3.865, 22.685], [5.804, 3.851, 24.079], [5.788, 5.786, 25.47], [3.884, 5.819, 26.882], [7.718, 0.015, 28.305], [1.956, 0.004, 29.668], [1.974, 1.957, 31.088], [7.741, 1.933, 32.489], [0.027, 3.865, 28.308], [1.957, 3.873, 29.687], [1.971, 5.799, 31.083], [0.003, 5.825, 32.513], [3.918, 0.013, 28.244], [5.799, 0.033, 29.711], [5.785, 1.917, 31.106], [3.894, 1.935, 32.497], [3.852, 3.868, 28.248], [5.801, 3.847, 29.704], [5.787, 5.845, 31.092], [3.876, 5.822, 32.509]]}, "run_times": ["r²SCAN+rVV10 relaxation of a strained layer in VASP, 2 runs (32 atoms): 892 to 1,095 s each on 16 vCPUs (AMD EPYC, Intel Xeon).", "r²SCAN and HSE06 levels of a strained layer in VASP, 2 runs (32 atoms): 1,542 to 1,890 s each on 16 vCPUs (AMD EPYC, Intel Xeon).", "r²SCAN levels of a strained layer, without and with spin–orbit coupling, in VASP, 2 runs (32 atoms): 342 to 448 s each on 16 vCPUs (AMD EPYC, Intel Xeon).", "r²SCAN relaxation of the superlattice in VASP (96 atoms): 555 s on 60 vCPUs (AMD EPYC)."]}